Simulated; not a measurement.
{"formula": "LiTl2GaF6", "space_group": "Fm-3m", "property": "Bader charges", "method": {"name": "r²SCAN, with Bader's analysis of the density", "program": "our DFT code", "known_error": "In our tests on over 100 crystals, our DFT code's and VASP's mean charges of an element differed by 0.01 e in the median, and by about 0.3 e at most, in perchlorates, where our DFT code's match a calculation with all the electrons."}, "notes": ["A Bader charge is not an oxidation state: in a salt it's usually smaller, and in an alloy it also counts how the atoms share the space.", "Our own script averages the atoms' charges, and gives any maximum of the density on a bond between two like atoms of a non-metal or metalloid to those atoms.", "The values leave out spin–orbit coupling.", "The remaining notes are on the crystal's structure and ground state.", "Without spin–orbit coupling, the gap in r²SCAN of a halide of Tl or Pb is typically about 10% too narrow.", "With spin–orbit coupling a gap in r²SCAN is usually too narrow, so it needn't be nearer the real one than the gap without."], "caution": "The crystal's structure or ground state is in some doubt; see the notes after the results.", "structure": {"cell": {"a": 8.207}, "sites": [["Li", "4a", 0, 0, 0], ["Tl", "8c", 0.25, 0.25, 0.25], ["Ga", "4b", 0.5, 0.5, 0.5], ["F", "24e", 0.2665, 0, 0]], "relaxed_in": "r²SCAN", "starting_structure": "a calculated one from the Materials Project"}, "values": {"mean_charges_e": {"Li": 0.94, "Tl": 0.89, "Ga": 2.18, "F": -0.81}, "mean_basin_volumes_Å3": {"Li": 3.6, "Tl": 24.1, "Ga": 6.5, "F": 13.3}}, "ground_state": {"method": "r²SCAN", "program": "our DFT code", "energy_above_hull_meV_per_atom": 10, "magnetic_order": "none"}, "notes_on_the_results": {"notes": ["The remaining notes are on the crystal's structure and ground state.", "The crystal lies 10 meV per atom above another structure of this formula, one from our own calculations in space group R-3m."]}, "run_times": {"this_property": ["Our DFT code, r²SCAN single point with Bader charges (10 atoms, 7×7×7 k-mesh): 4 s on 4 vCPUs (AMD EPYC)."]}}